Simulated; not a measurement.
{"formula": "ScAlO3", "space_group": "Pnma", "property": "large polarons", "method": {"name": "r²SCAN, by Fröhlich's model and Feynman's solution of it, from the band masses, the Born charges and the vibrations at Γ", "program": "dft", "known_error": "In our tests on six simple semiconductors and halides, the electrons' coupling lay within 20% of the value that follows from measurements in five (listed by Devreese, arXiv:cond-mat/0004497) and was half of it in CuCl (whose measured phonon we took from memory), and holes, edges of d or f bands and compounds of Pb, Bi or Po weren't tested."}, "notes": ["Masses are in electron masses, at the polar phonons' energy from each band edge, and α is the Fröhlich coupling. The model leaves out short-range forces, which can trap a carrier whatever its α.", "Here k is in the reciprocal vectors of the cell that is given.", "The remaining notes are on the crystal's structure and ground state.", "The gap in r²SCAN is typically 20 to 30% too narrow, by our tests."], "structure": {"cell": {"a": 5.223, "b": 7.211, "c": 4.928}, "sites": [["Sc", "4c", 0.0695, 0.25, 0.4783], ["Al", "4a", 0, 0, 0], ["O", "4c", 0.4555, 0.25, 0.6208], ["O", "8d", 0.1948, 0.5617, 0.6916]], "relaxed_in": "r²SCAN", "starting_structure": "a measured one from the Crystallography Open Database"}, "values": {"electron_frohlich_coupling": 5.23, "electron_polaron_binding_meV": 482, "electron_polaron_mass_m_e": null, "hole_frohlich_coupling": 3.28, "hole_polaron_binding_meV": 298, "hole_polaron_mass_m_e": null, "mean_longitudinal_polar_phonon_meV": 86}, "ground_state": {"method": "r²SCAN", "program": "dft", "energy_above_hull_meV_per_atom": 14, "magnetic_order": "none"}, "notes_on_the_results": {"notes": ["ε∞ is 4.11 and ε₀ is 18.2, and 1/ε∞ − 1/ε₀, as a mean over directions, is 0.188. The longitudinal polar modes that screen most lie between 44 and 100 meV.", "Electrons, at a point near k = (0, 0, 0.43): the conductivity mass is 4.0, and α uses ⟨√m⟩² = 4.6. Summed over the polar modes, α is 5.23, and with a mean phonon of 85 meV the length √(ħ/2mω) is 3.1 Å. The polaron is bound by 482 meV, and its mass is 23. With the band's anisotropy, the coupling adds to the polaron's mass, to first order, as α = 6.26 would in a round band. By direction and band, the masses run from about 2.1 to 24 or more, so one mass stands for them only roughly. The polaron's mass counts as no value, since at so strong a coupling it rises steeply with any error in α, and the carrier may trap itself. Many carriers would lie further from the edge than the band was followed, so the conductivity mass and the polaron's mass are rough. Another valley at a point near k = (0, 0.41, 0), 0.13 eV further from the gap, is left out.", "Holes, at Γ: the conductivity mass is 1.8, and α uses ⟨√m⟩² = 1.9. Summed over the polar modes, α is 3.28, and with a mean phonon of 87 meV the length √(ħ/2mω) is 4.8 Å. The polaron is bound by 298 meV, and its mass is 4.7. With the band's anisotropy, the coupling adds to the polaron's mass, to first order, as α = 4.51 would in a round band. By direction and band, the masses run from about 0.46 to 4.1 or more, so one mass stands for them only roughly. So heavy a carrier, with so short a length, may really be a small polaron, which this model doesn't describe. The band is no ellipsoid, and by a rough estimate its warping could change the polaron's mass by over a fifth. So the polaron's mass counts as no value.", "Each band within 0.12 eV of an edge is calculated out to 0.4 Å⁻¹ from it, and interpolated smoothly between the calculated directions. The conductivity mass is from the carriers' mean squared speed in those bands, by Boltzmann's weights. Their kT is set to two fifths of the phonons' energy, so that a parabolic band's current would be carried at that energy.", "For the coupling and the range of masses, a band is taken as a parabola in each direction, which understates α and the polaron's mass where it flattens further out. Where it doesn't reach the phonons' energy, the parabola is fitted where it comes nearest to that, and is rough. In the coupling, a split-off band counts by its Boltzmann factor at 300 K, or is left out if it's over 0.04 eV away and flat in some direction. A polaron's mass is the conductivity mass times the factor that Feynman's whole solution gives for the ellipsoid that best fits its band."]}, "run_times": {"this_property": ["r²SCAN DFPT Γ-point phonons, permittivity and Born charges with their ground state (20 atoms, 72 k-points): 5.1 min on 16 vCPUs (Intel Xeon).", "r²SCAN single point with band energies, 2 runs (20 atoms, 72 k-points): 6 s (bands at 56 k-points) and 11 s (bands at 106 k-points) on 16 vCPUs (Intel Xeon).", "r²SCAN single point with band energies, 4 runs (20 atoms, 72 k-points): from 6 s (bands at 1 k-point) to 17 s (bands at 30 k-points) on 4 vCPUs, summing to 49 s.", "Together these used 89 vCPU-minutes."]}}